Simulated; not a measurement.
{"formula": "CsLiNpO3", "space_group": "Cmcm", "property": "band gap", "method": {"name": "HSE06, without phonons or spin–orbit coupling", "program": "dft", "known_error": "We have no test on such magnets, and in our tests on four magnetic dioxides of actinides HSE06 missed the measured gap by 0.3 eV on average."}, "notes": ["Spin–orbit coupling, which is left out, splits a partly filled f shell, and may change this gap markedly.", "Coordinates of k are in the reciprocal axes of the conventional cell.", "The remaining notes are on the crystal's structure and ground state.", "A partly filled 5f shell has several states in r²SCAN, and a calculation can end in one that is up to 0.1 eV per atom above the lowest, with another gap and another ranking of the magnetic orders.", "The ground state's moments on neptunium are the spins alone, without the orbital moments that spin–orbit coupling brings. The real moments on neptunium, and their order, may be quite different, or they may vanish.", "r²SCAN puts the filled 5f levels of neptunium too high and the empty ones too low, so the real gap may be much wider than r²SCAN's, as it was by 1.5 to 2 eV in our tests of three dioxides.", "r²SCAN can choose the wrong magnetic order, or give one to a crystal that really has none."], "caution": "The crystal's structure or ground state is in some doubt; see the notes after the results.", "structure": {"cell": {"a": 3.567, "b": 13.065, "c": 8.985}, "sites": [["Cs", "4c", 0, 0.266, 0.25], ["Li", "4c", 0, 0.5451, 0.25], ["Np", "4a", 0, 0, 0], ["O", "4c", 0, 0.972, 0.25], ["O", "8f", 0, 0.4, 0.5525]], "relaxed_in": "r²SCAN", "starting_structure": "a calculated one from the Alexandria database"}, "values": {"band_gap_eV": 2.93, "gap_type": "direct", "valence_top_at": "zone-boundary point k = (0.5, 0.5, 0)", "conduction_bottom_at": "zone-boundary point k = (0.5, 0.5, 0)", "least_direct_gap_eV": 2.93, "band_gap_with_spin_orbit_eV": null}, "ground_state": {"method": "r²SCAN", "program": "dft", "energy_above_hull_meV_per_atom": 0, "band_gap_eV": 1.1, "band_gap_with_spin_orbit_eV": 0.99, "magnetic_order": "ferromagnetic", "kind_of_order_is_decided_in_this_method": false}, "notes_on_the_results": {"notes": ["Both edges belong to the majority spin.", "HSE06 with spin–orbit coupling isn't set up here for magnets. The change that the coupling makes in r²SCAN would leave a gap of 2.81 eV, but what it does to this partly filled shell there needn't hold in HSE06.", "The remaining notes are on the crystal's structure and ground state.", "The magnetic order is undecided, since the lowest states are too close to rank with confidence."]}, "run_times": {"this_property": ["HSE06 single point with band energies, with its SCF unconverged, 2 runs (12 atoms, 48 k-points, bands at 3 k-points, spin-polarised): 61 to 85 s each on 16 vCPUs.", "PBEsol+U single point, 2 runs (12 atoms, 20 k-points, spin-polarised): 15 to 27 s each on 4 vCPUs (Intel Xeon).", "PBEsol+U search for the lowest filling of the orbitals (12 atoms, 20 k-points, spin-polarised, light settings): 2.4 min on 4 vCPUs (Intel Xeon).", "HSE06 single point with band energies (12 atoms, 48 k-points, bands at 3 k-points, spin-polarised): 7.5 min on 16 vCPUs (Intel Xeon).", "Together these used 2.9 vCPU-hours."]}}